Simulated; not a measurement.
{"formula": "RbSmSe2", "space_group": "R-3m", "property": "Bader charges", "method": {"name": "r²SCAN+rVV10, with Bader's analysis of the density", "program": "our DFT code", "known_error": "In our tests on ten compounds of lanthanides with 4f in the core, our DFT code's charge on the lanthanide was 0.03 to 0.08 e higher than VASP's, and no other element's differed by more."}, "notes": ["A Bader charge is not an oxidation state: in a salt it's usually smaller, and in an alloy it also counts how the atoms share the space.", "Our own script averages the atoms' charges, and gives any maximum of the density on a bond between two like atoms of a non-metal or metalloid to those atoms.", "The remaining notes are on the crystal's structure and ground state.", "Sm is calculated as trivalent, with its 4f electrons held in the core, so their moment and levels are left out. Its PAW file is pslibrary's, regenerated with an added f projector that was set by agreement with VASP.", "Sm's empty 4f level may really lie below the conduction band, and narrow the gap.", "The gap in r²SCAN+rVV10 is usually too narrow, unless a real 4f level lies inside it."], "values": {"mean_charges_e": {"Rb": 0.79, "Sm": 1.89, "Se": -1.34}, "mean_basin_volumes_Å3": {"Rb": 28.4, "Sm": 18.8, "Se": 39.0}}, "structure": {"cell": {"a": 4.277, "c": 23.718}, "sites": [["Rb", "3a", 0, 0, 0], ["Sm", "3b", 0, 0, 0.5], ["Se", "6c", 0, 0, 0.2337]], "relaxed_in": "r²SCAN+rVV10", "starting_structure": "a measured one from the Crystallography Open Database"}, "ground_state": {"method": "r²SCAN+rVV10", "program": "our DFT code", "energy_above_hull_meV_per_atom": 0, "magnetic_order_without_4f_moments": "none"}, "run_times": {"this_property": ["Our DFT code, r²SCAN+rVV10 single point with Bader charges (4 atoms, 392 k-points): 9 s on 4 vCPUs (AMD EPYC)."]}}